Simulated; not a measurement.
{"material": "amorphous SiO₂/largely crystalline HfO₂ with an oxide layer of 75% Ba and 25% Ti", "family": "dipole layers between amorphous silica and largely crystalline hafnia", "design": {"dopant": "Ba", "codopant": "Ti", "share": 25}, "added_cations_1e14_per_cm2": {"Ba": 5.44, "Ti": 1.81}, "method": "Learned potentials made this structure. NEP89 quenched the two films, and PET-MAD relaxed them, and then, with every mass set to 25 u, melted the middle of the stack at 5000 K, held it at 3200 K for 4.5 ps, cooled it to 1400 K in 9 ps and then to 100 K, and relaxed it. r²SCAN at 500 eV (PAW, Γ point, dipole correction) then relaxed it for up to 12 steps, towards 0.12 eV/Å. Atoms tagged 0 stayed where the potentials put them, and those tagged 2 moved as one body. The undoped stacks' and crystalline oxides' values were calculated beforehand in the DFT code, with the same PAW files. A threshold shift is the vacuum step of a blank, which is the same stack with a layer of HfO₂, less this stack's.", "check_against_measurements": "This method missed its check: for six elements, differences between mean shifts were 0.32 V off, where 0.25 was allowed and predicting no change gives 0.44. That supports a large change's direction, and not its size. The other quantities are unchecked. No measured shift was compared for Ba. Measured with Ti alone, in other stacks: about +0.25 V for 1 nm of its oxide (Maeng et al., Applied Physics Letters 96, 082905, 2010).", "limits": "There is no silicon channel, gate metal or fixed charge, and the layer was put at the interface by hand. The potentials have no explicit long-range electrostatics. PET-MAD's energies favour large dipoles more than r²SCAN's do, so it probably exaggerates differences between layers. The slab's free faces can set its gap. The melt's height is fixed by an assumed volume for each oxide, which the added thickness mostly repeats.", "note": "This is one small glass. Its step scatters from glass to glass by 0.6 to 1.2 V, depending on the layer, so only the mean of many is a prediction. A state's shares are as the DFT code divides it among the atoms, and another division would give other shares.", "zero_of_the_shifts": "The blank only adds HfO₂ to HfO₂, which should shift nothing, yet its vacuum step lies 0.26 ± 0.05 V from that of the stack with no layer, for an unknown cause. So the zero of these shifts is unsure by about that much, and those from the blank were mostly more negative than the measured ones.", "threshold_shift_of_all_cells_V": {"mean": -1.033, "standard_error": 0.081, "cells": 127, "mean_from_the_stack_with_no_layer": -0.768}, "r2SCAN": {"vacuum_step_hafnia_less_silica_eV": -1.343, "slab_gap_eV": 3.506, "highest_filled_state_shares": {"O": 0.94, "Si": 0.04, "Hf": 0.0, "Ba": 0.02, "Ti": 0.0}, "lowest_empty_state_shares": {"O": 0.22, "Si": 0.0, "Hf": 0.06, "Ba": 0.01, "Ti": 0.71}, "threshold_shift_V": 0.367, "largest_force_left_eV_per_angstrom": 0.105, "dopants": {"Ba": {"effective_coordination_number": 5.78, "oxygen_bond_angstrom": 2.723, "share_of_its_oxygens_on_Si": 0.48, "share_of_its_oxygens_on_Hf": 0.61}, "Ti": {"effective_coordination_number": 3.62, "oxygen_bond_angstrom": 1.803, "share_of_its_oxygens_on_Si": 0.0, "share_of_its_oxygens_on_Hf": 0.75}}, "Si_O_Si_bridges": 43, "oxygens_on_one_Si": 10, "O_O_bonds": 0}, "structure_from_the_learned_potentials": {"cell_angstrom": [10.5, 10.5, 30.0], "elements": "O O O O O O Si O Si Si Si O O O O O Si Si Si O O O O O O Si Si Si O O O Si O O O O Si O O O O Si O O O O Si Si O O Si Si O O Si O O O O O Si Si Si Si O O O Si O O O Si O O Hf O O Hf O Hf O O O Hf O Hf O O O O Hf O Hf Hf Hf Hf O O O O O O Hf O O O Hf O Hf O O O O Hf O O Hf Hf O O O Hf O O Hf O Hf O O O Hf Hf O O O Hf Hf O O O O Hf O O O Ba O Ba O O Ba O Ba Ba Ti Ba O O O Ti O O", "tags": "101110011011010001010010011000100001011110010000100011110011111001010101211122122221221112212111211211222111121122221212211221122111221221112221111111111111111111", "positions_angstrom": [[7.983, 2.596, 10.168], [5.072, 6.774, 6.748], [4.726, 6.605, 10.626], [7.391, 4.22, 11.986], [0.985, 8.114, 12.281], [7.881, 7.636, 6.41], [1.552, 8.604, 6.753], [9.369, 10.396, 13.581], [4.89, 5.269, 9.74], [4.148, 9.952, 6.586], [8.145, 0.586, 14.316], [2.027, 5.669, 12.392], [2.979, 3.093, 6.655], [6.831, 10.178, 14.686], [3.766, 5.393, 8.478], [9.77, 1.144, 8.842], [4.413, 2.364, 6.886], [4.566, 3.984, 15.258], [8.202, 1.289, 9.246], [6.534, 4.91, 9.578], [1.189, 4.68, 8.237], [5.832, 3.13, 6.578], [4.797, 8.196, 12.793], [2.469, 7.542, 7.618], [9.342, 5.638, 5.689], [0.682, 6.53, 11.974], [4.5, 8.146, 11.232], [9.357, 4.074, 6.136], [6.7, 7.83, 8.602], [0.802, 9.751, 7.616], [0.88, 6.445, 10.33], [0.252, 5.694, 9.098], [4.373, 0.968, 6.038], [9.897, 6.681, 8.097], [2.63, 5.498, 6.154], [7.811, 7.977, 11.001], [3.447, 0.871, 9.04], [5.478, 2.281, 12.219], [0.733, 10.005, 10.32], [4.359, 3.932, 10.476], [9.898, 6.201, 12.814], [7.42, 2.819, 6.858], [1.883, 1.278, 8.856], [2.938, 3.068, 12.363], [0.444, 3.66, 6.048], [4.423, 2.023, 8.475], [1.805, 4.212, 6.78], [0.62, 0.262, 8.856], [3.022, 8.723, 10.8], [3.784, 10.035, 8.178], [9.432, 7.019, 6.557], [6.34, 7.835, 7.024], [5.48, 9.168, 10.423], [9.369, 4.852, 9.941], [7.0, 8.811, 9.948], [1.259, 3.792, 14.06], [8.34, 2.939, 5.45], [7.462, 1.465, 7.792], [4.995, 4.622, 16.686], [3.722, 1.199, 10.642], [4.134, 2.614, 11.347], [7.879, 4.261, 10.316], [2.504, 4.41, 13.251], [3.541, 6.37, 7.203], [8.438, 3.956, 7.534], [7.674, 10.346, 9.751], [2.795, 9.296, 5.88], [6.676, 3.088, 12.978], [5.598, 9.187, 6.46], [1.944, 10.447, 12.654], [0.24, 7.899, 6.014], [1.71, 9.353, 11.509], [7.828, 3.118, 22.532], [6.086, 8.452, 17.328], [2.451, 6.587, 20.395], [9.114, 8.342, 20.806], [7.827, 10.12, 22.532], [3.989, 1.365, 23.029], [3.669, 6.666, 18.722], [1.324, 6.614, 24.124], [7.872, 1.367, 24.489], [10.356, 6.616, 22.73], [10.355, 3.116, 22.732], [8.01, 3.061, 20.307], [2.619, 4.864, 24.5], [1.324, 3.114, 24.124], [0.838, 5.566, 20.02], [6.305, 3.514, 19.247], [1.376, 8.458, 19.935], [7.871, 4.866, 24.487], [6.579, 3.113, 24.119], [3.817, 8.268, 20.883], [9.241, 4.865, 23.016], [1.51, 3.451, 16.052], [4.666, 4.726, 18.737], [7.903, 10.179, 20.456], [0.178, 1.364, 24.545], [3.76, 5.003, 20.724], [4.301, 10.018, 18.986], [5.432, 1.363, 24.55], [0.921, 1.668, 16.334], [6.559, 8.529, 20.381], [1.325, 10.113, 24.125], [0.177, 4.865, 24.546], [2.578, 6.618, 22.543], [5.985, 3.669, 14.368], [0.025, 5.203, 18.12], [9.292, 3.558, 18.872], [5.09, 1.498, 19.165], [10.354, 10.114, 22.733], [3.838, 2.921, 18.69], [3.792, 1.236, 20.9], [5.102, 10.114, 22.737], [6.578, 6.613, 24.118], [2.619, 1.368, 24.501], [5.431, 8.363, 24.55], [5.064, 8.117, 19.061], [9.242, 1.365, 23.017], [1.772, 0.571, 19.032], [2.576, 3.119, 22.541], [7.829, 6.618, 22.532], [7.761, 6.755, 20.417], [0.188, 9.651, 17.257], [2.619, 8.366, 24.498], [3.991, 8.364, 23.027], [8.474, 9.784, 18.589], [10.25, 8.389, 18.707], [5.431, 4.864, 24.55], [7.871, 8.366, 24.486], [10.206, 4.356, 16.336], [2.778, 10.027, 20.382], [7.397, 10.101, 16.812], [0.177, 8.363, 24.546], [5.102, 3.114, 22.737], [6.667, 1.24, 20.387], [6.578, 10.113, 24.119], [9.242, 8.364, 23.016], [1.837, 4.378, 17.798], [9.152, 1.349, 20.883], [8.52, 4.936, 20.944], [5.103, 6.613, 22.735], [3.989, 4.864, 23.028], [2.576, 10.12, 22.542], [8.814, 6.743, 18.648], [0.521, 7.044, 17.492], [4.191, 10.4, 14.135], [2.631, 9.842, 16.076], [0.216, 1.775, 12.47], [3.718, 4.948, 14.213], [6.267, 6.302, 19.034], [7.41, 7.123, 13.213], [8.454, 8.33, 16.26], [0.358, 8.398, 14.949], [1.579, 2.941, 20.162], [7.492, 7.089, 17.162], [7.774, 3.361, 16.636], [8.538, 1.01, 15.858], [3.537, 2.769, 15.512], [7.807, 2.022, 13.483], [1.604, 0.228, 17.182], [6.193, 1.009, 17.542], [7.394, 5.873, 16.004]]}, "structure_after_r2SCAN": {"cell_angstrom": [10.5, 10.5, 30.0], "elements": "O O O O O O Si O Si Si Si O O O O O Si Si Si O O O O O O Si Si Si O O O Si O O O O Si O O O O Si O O O O Si Si O O Si Si O O Si O O O O O Si Si Si Si O O O Si O O O Si O O Hf O O Hf O Hf O O O Hf O Hf O O O O Hf O Hf Hf Hf Hf O O O O O O Hf O O O Hf O Hf O O O O Hf O O Hf Hf O O O Hf O O Hf O Hf O O O Hf Hf O O O Hf Hf O O O O Hf O O O Ba O Ba O O Ba O Ba Ba Ti Ba O O O Ti O O", "tags": "101110011011010001010010011000100001011110010000100011110011111001010101211122122221221112212111211211222111121122221212211221122111221221112221111111111111111111", "positions_angstrom": [[8.0, 2.616, 10.128], [5.072, 6.774, 6.748], [4.789, 6.585, 10.596], [7.458, 4.241, 11.913], [1.074, 8.107, 12.216], [7.881, 7.636, 6.41], [1.552, 8.604, 6.753], [9.533, 10.357, 13.319], [4.943, 5.268, 9.693], [4.148, 9.952, 6.586], [8.316, 0.507, 14.086], [2.176, 5.685, 12.258], [2.979, 3.093, 6.655], [7.024, 10.063, 14.443], [3.766, 5.393, 8.478], [9.77, 1.144, 8.842], [4.413, 2.364, 6.886], [4.707, 3.953, 15.095], [8.202, 1.289, 9.246], [6.588, 4.928, 9.504], [1.189, 4.68, 8.237], [5.832, 3.13, 6.578], [4.809, 8.138, 12.784], [2.469, 7.542, 7.618], [9.342, 5.638, 5.689], [0.795, 6.525, 11.91], [4.55, 8.107, 11.22], [9.357, 4.074, 6.136], [6.7, 7.83, 8.602], [0.802, 9.751, 7.616], [0.932, 6.476, 10.273], [0.252, 5.694, 9.098], [4.373, 0.968, 6.038], [9.897, 6.681, 8.097], [2.63, 5.498, 6.154], [7.949, 7.954, 10.918], [3.447, 0.871, 9.04], [5.605, 2.234, 12.093], [0.783, 9.996, 10.304], [4.457, 3.902, 10.399], [10.048, 6.175, 12.796], [7.42, 2.819, 6.858], [1.883, 1.278, 8.856], [3.066, 3.07, 12.287], [0.444, 3.66, 6.048], [4.423, 2.023, 8.475], [1.805, 4.212, 6.78], [0.62, 0.262, 8.856], [3.092, 8.702, 10.731], [3.784, 10.035, 8.178], [9.432, 7.019, 6.557], [6.34, 7.835, 7.024], [5.562, 9.144, 10.474], [9.423, 4.851, 9.918], [7.06, 8.796, 9.942], [1.387, 3.841, 13.925], [8.34, 2.939, 5.45], [7.462, 1.465, 7.792], [5.157, 4.575, 16.51], [3.765, 1.171, 10.626], [4.241, 2.591, 11.272], [7.919, 4.278, 10.258], [2.647, 4.436, 13.13], [3.541, 6.37, 7.203], [8.438, 3.956, 7.534], [7.684, 10.35, 9.745], [2.795, 9.296, 5.88], [6.8, 3.049, 12.849], [5.598, 9.187, 6.46], [2.078, 10.426, 12.594], [0.24, 7.899, 6.014], [1.796, 9.342, 11.457], [8.056, 3.007, 22.282], [6.297, 8.348, 17.091], [2.665, 6.492, 20.158], [9.348, 8.231, 20.55], [8.055, 10.008, 22.282], [4.217, 1.254, 22.779], [3.881, 6.558, 18.495], [1.552, 6.503, 23.874], [8.1, 1.256, 24.239], [10.584, 6.505, 22.48], [10.583, 3.004, 22.482], [8.227, 2.941, 20.071], [2.847, 4.753, 24.25], [1.552, 3.003, 23.874], [1.054, 5.454, 19.82], [6.526, 3.392, 19.008], [1.612, 8.35, 19.716], [8.099, 4.755, 24.237], [6.807, 3.002, 23.869], [4.052, 8.16, 20.639], [9.469, 4.754, 22.766], [1.662, 3.347, 15.861], [4.884, 4.618, 18.547], [8.124, 10.071, 20.21], [0.406, 1.253, 24.295], [3.976, 4.896, 20.497], [4.524, 9.906, 18.743], [5.66, 1.252, 24.3], [1.093, 1.538, 16.017], [6.788, 8.421, 20.133], [1.553, 10.002, 23.875], [0.405, 4.754, 24.296], [2.806, 6.506, 22.293], [6.112, 3.609, 14.232], [0.211, 5.093, 17.932], [9.501, 3.418, 18.646], [5.31, 1.392, 18.916], [10.582, 10.003, 22.483], [4.056, 2.817, 18.458], [4.021, 1.126, 20.652], [5.33, 10.003, 22.487], [6.806, 6.502, 23.868], [2.847, 1.256, 24.251], [5.659, 8.252, 24.3], [5.283, 8.004, 18.826], [9.47, 1.254, 22.767], [1.986, 0.478, 18.808], [2.804, 3.008, 22.291], [8.057, 6.507, 22.282], [7.982, 6.645, 20.174], [0.37, 9.559, 17.066], [2.847, 8.255, 24.248], [4.219, 8.253, 22.777], [8.666, 9.659, 18.34], [10.474, 8.281, 18.503], [5.659, 4.753, 24.3], [8.099, 8.254, 24.236], [10.364, 4.263, 16.158], [3.014, 9.922, 20.131], [7.604, 9.987, 16.571], [0.405, 8.252, 24.296], [5.33, 3.003, 22.487], [6.888, 1.114, 20.131], [6.806, 10.002, 23.869], [9.47, 8.253, 22.766], [2.009, 4.235, 17.611], [9.379, 1.228, 20.633], [8.736, 4.823, 20.689], [5.331, 6.502, 22.485], [4.217, 4.753, 22.778], [2.804, 10.009, 22.292], [9.023, 6.629, 18.4], [0.755, 6.938, 17.307], [4.35, 10.404, 13.993], [2.83, 9.73, 15.921], [0.4, 1.773, 12.357], [3.867, 4.958, 14.087], [6.484, 6.192, 18.814], [7.567, 7.211, 13.193], [8.643, 8.205, 15.985], [0.607, 8.248, 14.831], [1.804, 2.829, 19.94], [7.693, 6.978, 16.926], [7.952, 3.253, 16.405], [8.733, 0.899, 15.629], [3.685, 2.728, 15.312], [7.937, 1.98, 13.327], [1.778, 0.148, 16.964], [6.387, 0.893, 17.277], [7.551, 5.764, 15.77]]}, "run_times": ["melt and quench of 2 cells with the learned potential PET-MAD, 64 runs (162 atoms): 2,388 to 5,431 s each on 4 vCPUs (AMD EPYC, Intel Xeon).", "r²SCAN relaxation, 127 runs (162 atoms): 102 to 823 s each on 16 vCPUs (AMD EPYC, Intel Xeon).", "HSE06 single point, 4 runs (162 atoms): 502 to 1,070 s each on 16 vCPUs (AMD EPYC, Intel Xeon)."]}